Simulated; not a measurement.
{"formula": "BaBi(BF4)F6", "space_group": "Pnma", "property": "spin–orbit splittings at the band edges", "method": {"name": "r²SCAN with spin–orbit coupling", "program": "dft", "known_error": "In our tests on 11 semiconductors with no atom heavier than tellurium, r²SCAN's split-off energies were typically 5% under the measured ones (in Carrier and Wei, arXiv:cond-mat/0403409), while its gaps are usually too narrow, and its spin splittings have had only one test against measurement (Sakano et al., arXiv:1205.3005)."}, "notes": ["The bands, and so the gap, were made self-consistent with spin–orbit coupling, with no atom moved.", "The crystal has an inversion, which with time reversal keeps every level twofold, so no band's spins are split.", "The remaining notes are on the crystal's structure and ground state.", "The gap of a halide in r²SCAN is typically 25 to 35% too narrow, by our tests."], "values": {"r²SCAN_gap_without_the_coupling_eV": 3.45, "r²SCAN_gap_with_the_coupling_eV": 3.48, "valence_top_at": "Γ", "conduction_bottom_at": "Γ", "valence_spin_splitting_meV": 0, "valence_spin_splitting_coefficient_α_eV_Å": 0, "conduction_spin_splitting_meV": 0, "conduction_spin_splitting_coefficient_α_eV_Å": 0}, "structure": {"cell": {"a": 10.812, "b": 6.785, "c": 11.75}, "sites": [["Ba", "4c", 0.2198, 0.25, 0.0932], ["Bi", "4c", 0.4992, 0.25, 0.7889], ["B", "4c", 0.3446, 0.25, 0.4199], ["F", "4c", 0.104, 0.25, 0.8504], ["F", "4c", 0.3011, 0.25, 0.308], ["F", "4c", 0.3964, 0.25, 0.9311], ["F", "4c", 0.4745, 0.25, 0.4193], ["F", "8d", 0.1036, 0.0379, 0.6416], ["F", "8d", 0.1122, 0.5429, 0.2231], ["F", "8d", 0.1979, 0.5821, 0.9765]], "relaxed_in": "r²SCAN", "starting_structure": "a guess, made by putting other elements into another crystal's structure, and relaxing or resizing it with learned potentials"}, "ground_state": {"method": "r²SCAN", "program": "dft", "energy_above_hull_meV_per_atom": 0, "magnetic_order": "none"}, "notes_on_the_results": {"notes": ["Without the coupling, neither edge is a threefold level that lies clear of the other bands, so no split-off energy is given."]}, "run_times": {"this_property": ["r²SCAN+SOC single point with band energies (52 atoms, 12 k-points, with a search for the band edges over many further k-points): 38 s on 16 vCPUs (AMD EPYC)."]}}